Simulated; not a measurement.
{"formula": "Cs2MnO4", "space_group": "Pnma", "property": "electronic permittivity and Born charges", "method": {"name": "HSE06 perturbation theory, with the ions held, on the structure from r²SCAN+U (U = 1.7 eV on Mn), in its magnetic order", "program": "dft", "known_error": "In our tests of HSE06 on 15 magnetic insulators, beside four in which it gave no value or didn't finish, the electronic permittivity was typically 6% from the measured one, and no crystal's mean error was much over 10%, except in two compounds of Eu, whose values were 20 and 51% too high."}, "notes": ["The indices and the reflectance, at normal incidence, hold well below the gap and above the vibrations, and the polarisability is by Clausius and Mossotti's relation. A single permittivity is a mean over directions, and the single index and the reflectance follow from the mean electronic permittivity. The principal indices are listed lowest first, and the birefringence is their spread.", "Tensors have x along a and y in the plane of a and b, and a Born tensor is that of the atom at its site's listed position, with a row for each direction of the field. An element's sites are numbered in the structure's order.", "The structure's stability wasn't tested in HSE06.", "The remaining notes are on the crystal's structure and ground state.", "In our tests on oxides, the gap in r²SCAN with a U missed measured ones by 0.5 eV on average, and was about as often too wide as too narrow.", "r²SCAN+U can choose the wrong magnetic order, or give one to a crystal that really has none."], "caution": "Some of these results are doubtful; see the notes after them.", "structure": {"cell": {"a": 8.421, "b": 6.307, "c": 11.141}, "sites": [["Cs", "4c", 0.0143, 0.25, 0.1939], ["Cs", "4c", 0.3321, 0.25, 0.9099], ["Mn", "4c", 0.2641, 0.25, 0.5804], ["O", "4c", 0.2075, 0.25, 0.439], ["O", "4c", 0.4583, 0.25, 0.5849], ["O", "8d", 0.1929, 0.0387, 0.6475]], "relaxed_in": "r²SCAN+U (U = 1.7 eV on Mn)", "starting_structure": "a measured one from the Crystallography Open Database"}, "values": {"electronic_permittivity": 2.85, "refractive_index": 1.69, "principal_refractive_indices": [1.677, 1.681, 1.703], "birefringence": 0.026, "reflectance_below_the_gap": 0.065, "electronic_polarisability_Å3_per_formula_unit": 13.5, "electronic_permittivity_tensor": [[2.83, 0, 0], [0, 2.9, 0], [0, 0, 2.81]], "born_charges_e": [{"site": "Cs1", "mean": 1.47, "tensor": [[1.37, 0, 0.05], [0, 1.51, 0], [0.03, 0, 1.52]]}, {"site": "Cs2", "mean": 1.35, "tensor": [[1.45, 0, -0.03], [0, 1.36, 0], [0.02, 0, 1.25]]}, {"site": "Mn", "mean": 2.79, "tensor": [[2.72, 0, 0.34], [0, 3.22, 0], [0.42, 0, 2.44]]}, {"site": "O1", "mean": -1.4, "tensor": [[-0.94, 0, -0.57], [0, -0.9, 0], [-0.52, 0, -2.34]]}, {"site": "O2", "mean": -1.34, "tensor": [[-2.52, 0, -0.09], [0, -0.81, 0], [-0.19, 0, -0.69]]}, {"site": "O3", "mean": -1.44, "tensor": [[-1.04, -0.46, 0.21], [-0.51, -2.18, 0.75], [0.15, 0.64, -1.09]]}]}, "ground_state": {"method": "r²SCAN+U", "program": "dft", "energy_above_hull_meV_per_atom": 0, "magnetic_order": "ferromagnetic", "kind_of_order_is_decided_in_this_method": false}, "notes_on_the_results": {"notes": ["Where the gap without exact exchange is narrow or closed, as it is here, HSE06's electronic permittivity can be far off.", "The remaining notes are on the crystal's structure and ground state.", "The magnetic order is undecided, since the lowest states are too close to rank with confidence.", "The gap depends on the order: in r²SCAN+U and on the same k-points, another state, with opposed spins and no net moment, has a gap that is 0.20 eV wider."]}, "run_times": {"this_property": ["HSE06 single point (28 atoms, 18 k-points, spin-polarised): 15 min on 16 vCPUs (AMD EPYC).", "HSE06 DFPT permittivity and Born charges with their ground state (28 atoms, 18 k-points, further k-points of its own for the field's response, spin-polarised): 14 min on 32 vCPUs (AMD EPYC).", "Together these used 11 vCPU-hours."]}}